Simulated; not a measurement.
{"formula": "TcAl12", "space_group": "Im-3", "property": "orbital make-up of the electronic states", "method": {"name": "r²SCAN, with Löwdin's projections of the states", "program": "our DFT code", "known_error": "In our tests on 61 crystals, our DFT code and VASP agreed within 0.05 eV on a centre and 1 point on a share nine times in ten, but another choice of orbitals often changes a share by 10 to 60% of itself, and typically moves a centre by 0.1 eV, or by 0.3 for an early metal's d and 0.7 for a metal's p."}, "notes": ["Our DFT code projects the states on free atoms' orbitals, made orthogonal by Löwdin's method, and our own script averages over energy, so counts and shares are approximate.", "A shell's centre is the mean energy of the middle 80% of its filled states, over all its element's atoms, and its marks are the means around their 10% and 90% points. Its count includes its share of the bonds, so a formally empty shell has one too.", "Energies are from the Fermi level, and states are counted down to −12 eV, or −17 for Al 3p. A shell may have gaps between its marks, so its centre is a mean and needn't be a level. Weight in a distant band can pull a mark far out, and the centre too.", "Densities of states are of both spins, and are converged to about 5%, except beside narrow peaks and in dips. Those at the Fermi level are averaged over about 0.1 eV, so beside a steep edge they take in its tail.", "The rest of the states lies in shells that aren't named, such as most elements' outer s, or in no orbital, as between the atoms. Most metals' empty p shells aren't projected on, so their neighbours' counts and shares take in part of that weight."], "structure": {"cell": {"a": 7.478}, "sites": [["Tc", "2a", 0, 0, 0], ["Al", "24g", 0, 0.1871, 0.3078]], "relaxed_in": "r²SCAN", "starting_structure": "a calculated one from the Materials Project"}, "values": {"filled_shells": {"Tc 4d": {"electrons_per_atom": 6.5, "centre_eV": -2.61, "lower_mark_eV": -5.1, "upper_mark_eV": -1.0}, "Al 3p": {"electrons_per_atom": 2.1, "centre_eV": -4.12, "lower_mark_eV": -8.6, "upper_mark_eV": -0.9}}, "states_at_the_fermi_level_per_eV_per_atom": 0.21, "mean_states_per_eV_per_atom_in_ranges_from_the_fermi_level": {"−1.5 to 0 eV": 0.4, "−0.3 to 0 eV": 0.25, "0 to 0.3 eV": 0.2, "0 to 1.5 eV": 0.35}, "shares_at_the_fermi_level_percent": {"Al 3p": 63, "Tc 4d": 12, "the rest": 24}, "states_at_the_fermi_level_per_eV_per_atom_of_its_element": {"Tc 4d": 0.34, "Al 3p": 0.14}}, "ground_state": {"method": "r²SCAN", "program": "our DFT code", "energy_above_hull_meV_per_atom": 0, "magnetic_order": "none"}, "notes_on_the_results": {"notes": ["Within 1.5 eV of the Fermi level the density of states, per eV and atom and averaged over about 0.1 eV, is highest (0.62) at the lower end of that range. Within 1.5 eV of the Fermi level it is lowest (0.19) at +0.15 eV."]}, "run_times": {"this_property": ["Our DFT code, r²SCAN single point with density of states (13 atoms, 7×7×7 k-mesh, 13×13×13 k-mesh for the density of states): 8 s on 16 vCPUs (AMD EPYC)."]}}